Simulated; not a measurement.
{"formula": "Ho2CdGe2", "space_group": "P4/mbm", "property": "electric field gradients and quadrupole couplings", "method": {"name": "r²SCAN", "program": "our DFT code", "known_error": "In our tests on 74 crystals, 83 quadrupole couplings of various elements lay typically 10% from the measured ones, and within 25% four times in five, though small ones can be far off."}, "notes": ["The gradients are for atoms at rest. Vzz is the tensor's principal value of largest size. A coupling is the size of eQVzz/h, for the isotope's tabulated quadrupole moment Q (Stone, IAEA, INDC(NDS)-0833, 2021).", "In our tests on five metals of lanthanides with 4f in the core, each relaxed in both codes, our DFT code's and VASP's gradients at atoms other than the lanthanide and Pt differed by up to a quarter, and small ones and their asymmetries by more.", "Any hyperfine field from the 4f moments of Ho is left out.", "The remaining notes are on the crystal's structure and ground state.", "Ho is calculated as trivalent, with its 4f electrons held in the core, so their moment and levels are left out. Its PAW file is pslibrary's, regenerated with an added f projector that was set by agreement with VASP."], "caution": "Some of these results are doubtful; see the notes after them.", "structure": {"cell": {"a": 7.248, "c": 4.156}, "sites": [["Ho", "4g", 0.1784, 0.6784, 0], ["Cd", "2b", 0, 0, 0.5], ["Ge", "4h", 0.3785, 0.8785, 0.5]], "relaxed_in": "r²SCAN", "starting_structure": "a calculated one from the Open Quantum Materials Database"}, "values": {"sites": {"Ho": {"Vzz_1e21_V_per_m2": null}, "Cd": {"Vzz_1e21_V_per_m2": -3.63, "asymmetry": 0.0}, "Ge": {"Vzz_1e21_V_per_m2": -11.5, "asymmetry": 0.4, "Vzz_axis": "along c", "isotope": "73Ge", "quadrupole_coupling_size_MHz": 54.3, "highest_NQR_line_MHz": 8.93}}}, "ground_state": {"method": "r²SCAN", "program": "our DFT code", "energy_above_hull_meV_per_atom": 0, "magnetic_order_without_4f_moments": "none"}, "notes_on_the_results": {"notes": ["In 10²¹ V/m², Vzz comes out as +7.79 (asymmetry 0.92) at Ho. That isn't given as a value, since the 4f electrons are frozen as a round shell, which leaves out their own gradient.", "By Löwdin's projections, Ge's p orbital along the axis of Vzz holds 1.20 electrons, and the two across it 1.03 each on average. These counts move charge from anions to cations, so they compare only between sites with like neighbours, and to about 0.03 electron. In our tests an imbalance of under 0.2 electron followed the gradient poorly.", "At Cd, a coarser mesh of k-points may change the gradient by up to a quarter, or by 0.04 × 10²¹ V/m² where it is small.", "Where the asymmetry is near 1, Vzz's sign and axis say little."]}, "run_times": {"this_property": ["Our DFT code, r²SCAN single point with electric field gradients, 2 runs (10 atoms): 9 s (882 k-points) and 17 s (1,792 k-points) on 16 vCPUs (AMD EPYC).", "Our DFT code, r²SCAN single point (10 atoms, 384 k-points): 32 s on 4 vCPUs (AMD EPYC).", "Together these used 9.1 vCPU-minutes."]}}